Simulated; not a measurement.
{"formula": "VTe4", "space_group": "P4/mcc", "property": "surface energy and band edges", "of": {"face": "(1 0 0)", "termination": "Te, with Te at 1.13 Å and V at 2.03 Å beneath it as cut"}, "method": {"name": "r²SCAN+rVV10 on a slab, with HSE06 for the band edges that are marked so", "program": "dft", "known_error": "Magnets with a gap are untested, and on ten faces of other crystals ionisation energies were on average 0.8 eV too low in r²SCAN and 0.4 eV off in HSE06, and up to 1.7 and 1.1 too low."}, "notes": ["Those differ slightly, which adds to the error of any difference between the runs, and can by itself fail a check.", "The slab was started in the crystal's magnetic order, and no other was tried at the face.", "The band edges given are the crystal's own.", "The surface stress is rough: in our test on one face of a metal, it went from 0.8 to 1.9 N/m with the mesh and the thickness.", "The moments are sizes, for each element's outermost atoms, however deep those lie. Each is within a sphere whose radius is about 0.4 of its atom's shortest bond, so a change in that bond at the face changes the value by that alone.", "The cut breaks 4.4 Te–Te (2.95 Å) bonds per nm², for the two new faces together.", "The slab's atoms weren't shaken in DFT, so any distortion that orders the orbitals at the face may have been missed. In our tests with a U on six faces whose ions have a choice of orbitals, shaking lowered two surface energies, by 12 and 23%.", "The slab is bare and stoichiometric. A learned potential (PET-OMat) chose its cut and starting positions, from which r²SCAN+rVV10 relaxed it, with its middle held. A reconstruction may have been missed.", "The values leave out spin–orbit coupling.", "The remaining notes are on the crystal's structure and ground state.", "r²SCAN+rVV10 can choose the wrong magnetic order, or give one to a crystal that really has none."], "caution": "Some of these results are doubtful; see the notes after them.", "values": {"surface_energy_J_per_m2": 0.38, "ionisation_energy_eV": 4.73, "electron_affinity_eV": 4.48, "ionisation_energy_hse06_eV": 4.72, "electron_affinity_hse06_eV": 4.46, "work_function_eV": 4.43, "gap_at_face_eV": 0.0, "tensile_surface_stress_averaged_over_directions_N_per_m": -0.8, "outer_atoms_move_out_from_slab_middle_A": {"Te": -0.21}, "moment_within_spheres_of_topmost_atoms_μB": {"V": 1.78}, "their_moment_within_spheres_in_the_crystal_μB": {"V": 1.83}}, "structure": {"cell": {"a": 6.391, "c": 7.184}, "sites": [["V", "2a", 0, 0, 0.25], ["Te", "8m", 0.1408, 0.3173, 0]], "relaxed_in": "r²SCAN+rVV10", "starting_structure": "a calculated one, made by putting other elements into a structure from the Materials Project or the Crystallography Open Database and relaxing it with the learned potential PET-OMat", "slab": {"atoms": 60, "thickness_A": 19.2, "surface_cell": {"a": 7.18, "b": 12.78, "gamma": 90.0}}}, "ground_state": {"method": "r²SCAN+rVV10", "program": "dft", "energy_above_hull_meV_per_atom": 86, "magnetic_order": "antiferromagnetic"}, "notes_on_the_results": {"notes": ["The slab has next to no gap. That may be because its faces have states of their own, but also because its d or f electrons have filled other orbitals than in the crystal, so all its values are doubtful.", "HSE06 was run on a mesh that is coarse for a slab with no gap, so its band edges are less sure.", "The surface stress isn't converged with thickness: a thinner slab gives -0.4 N/m.", "The remaining notes are on the crystal's structure and ground state.", "Learned potentials relaxed some other structures of this formula and put them higher, and DFT didn't calculate them, so one may still be lower.", "Calculated moments can open a gap as narrow as this crystal's in one that is really a metal, as r²SCAN's do in TaSe₂, though a real gap may also be wider."]}, "run_times": {"this_property": ["The learned potential PET-OMat, first guess at the structure, which DFT may not use (20 atoms): 8 s on 4 vCPUs (AMD EPYC).", "The learned potential PET-OMat, screening and relaxations of candidate slabs, 4 runs: from 57 s (at most 96 atoms, 1 face) to 4.6 min (at most 96 atoms, 11 faces) on 16 vCPUs (AMD EPYC), summing to 8.2 min.", "r²SCAN+rVV10 relaxation in a fixed cell, 7 runs (spin-polarised, cell with vacuum): from 70 s (40 atoms, 8 k-points, 8 steps) to 3.9 min (100 atoms, 4 k-points, 6 steps) on 16 vCPUs (AMD EPYC), summing to 15 min.", "r²SCAN+rVV10 single point, 12 runs (spin-polarised): from 13 s (20 atoms, 4×4×4 k-mesh) to 4.8 min (100 atoms, 9 k-points, cell with vacuum) on 16 vCPUs (AMD EPYC), summing to 19 min.", "r²SCAN+rVV10 single point with band energies, 5 runs (spin-polarised): from 9 s (20 atoms, 3×3×3 k-mesh, bands at 1 k-point) to 9.4 min (100 atoms, 9 k-points, bands at 14 k-points, cell with vacuum) on 16 vCPUs (AMD EPYC), summing to 17 min.", "HSE06 single point with band energies, 3 runs (20 atoms, 3×3×3 k-mesh, spin-polarised): from 51 s (bands at 5 k-points) to 3.0 min (bands at 26 k-points) on 32 vCPUs (AMD EPYC), summing to 6.3 min.", "PBEsol+U single point, 6 runs (20 atoms, 4 k-points, spin-polarised): 6 to 18 s each on 4 vCPUs, summing to 61 s.", "PBEsol+U search for the lowest filling of the orbitals (20 atoms, 4 k-points, spin-polarised, light settings): 42 s on 4 vCPUs (Intel Xeon 6975P-C).", "HSE06 single point with band energies (20 atoms, 3×3×3 k-mesh, bands at 5 k-points, spin-polarised): 7.0 min on 32 vCPUs (AMD EPYC).", "HSE06 single point, 3 runs (spin-polarised, cell with vacuum): from 6.8 min (40 atoms, 6 k-points) to 12 min (60 atoms, 4 k-points) on 16 vCPUs (AMD EPYC), summing to 30 min.", "Together these used 31 vCPU-hours.", "These runs were for 3 cuts of its faces together."]}}